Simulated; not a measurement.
{"material": "amorphous Ti₆₅Pb₁₉Nb₁₆ oxide", "nominal_atomic_percent": {"Nb": 5.54, "O": 65.4, "Pb": 6.57, "Ti": 22.49}, "how_its_cells_were_made": "The learned potential PET-MAD-S 1.6 cooled 6 melts of about 100 atoms (starting temperature 2900 to 3800 K) at 65 to 83 K/ps, with its pressure corrected to DFT's, to 45% of their starting temperature, and then to 300 K in a few ps. VASP, in r²SCAN+rVV10 without spin, then relaxed each glass's atoms and volume at 0 K. Springs kept the hot anions from pairing. So fast a quench leaves more disorder than a real glass has, and the composition may really crystallise or unmix.", "cell": "Number 5 of 6. One cell's values scatter about the glass's.", "atoms_in_the_cell": {"Nb": 6, "O": 66, "Pb": 7, "Ti": 22}, "structure": {"method": "A learned potential's quench, last relaxed in r²SCAN+rVV10 by our DFT code.", "cubic_cell_side_angstrom": 11.07, "positions_angstrom": {"Nb": [[8.89, 7.34, 2.95], [5.67, 3.94, 9.95], [0.01, 4.29, 3.03], [5.82, 1.98, 4.46], [3.57, 1.42, 9.31], [0.72, 5.72, 8.69]], "O": [[0.71, 6.92, 7.21], [0.92, 5.62, 4.05], [3.01, 6.93, 2.83], [7.23, 6.68, 2.66], [8.49, 9.2, 3.61], [4.13, 7.35, 7.47], [3.83, 8.47, 9.75], [9.11, 0.04, 5.17], [9.57, 2.41, 9.57], [2.23, 1.06, 2.98], [6.09, 1.77, 6.25], [9.55, 7.37, 4.81], [2.85, 2.14, 0.67], [4.53, 4.85, 3.01], [2.35, 2.85, 6.23], [5.62, 2.41, 2.09], [2.62, 5.34, 8.1], [2.37, 9.38, 7.65], [8.66, 2.89, 6.24], [10.95, 4.23, 7.86], [6.54, 10.97, 10.36], [5.08, 5.79, 9.53], [5.28, 2.1, 10.5], [1.89, 6.6, 10.09], [6.53, 3.79, 4.63], [7.63, 1.62, 3.67], [5.3, 8.57, 3.69], [6.85, 3.46, 8.58], [10.47, 6.53, 9.8], [1.4, 8.15, 1.11], [2.1, 3.83, 2.6], [0.54, 9.43, 3.44], [0.59, 5.25, 1.15], [0.57, 0.95, 4.73], [8.22, 8.82, 6.87], [10.71, 1.51, 7.27], [4.0, 2.48, 4.14], [7.61, 5.47, 6.71], [10.77, 2.95, 1.58], [1.12, 3.98, 9.93], [3.98, 3.17, 8.66], [8.02, 1.97, 0.73], [5.62, 8.76, 0.79], [5.19, 4.38, 6.72], [3.22, 10.87, 10.55], [5.99, 9.1, 8.82], [0.55, 1.71, 10.7], [9.91, 0.52, 2.33], [2.61, 8.58, 4.92], [1.21, 10.77, 1.21], [7.16, 10.73, 1.94], [5.19, 9.49, 6.28], [9.87, 7.48, 1.38], [9.72, 10.89, 10.6], [10.56, 3.18, 4.43], [10.99, 9.36, 6.22], [9.55, 5.39, 3.05], [1.86, 1.38, 8.69], [6.75, 4.6, 0.18], [4.1, 4.31, 0.46], [5.37, 0.02, 3.92], [3.26, 5.4, 5.42], [3.38, 9.77, 2.57], [4.83, 0.05, 1.17], [4.54, 0.15, 8.36], [3.2, 0.14, 5.49]], "Pb": [[9.84, 5.2, 5.91], [7.65, 3.81, 2.27], [7.54, 7.28, 8.39], [0.86, 10.21, 10.04], [5.15, 6.41, 1.3], [7.01, 0.0, 8.01], [5.64, 6.03, 5.1]], "Ti": [[7.04, 3.67, 6.71], [2.42, 1.57, 4.89], [9.31, 9.12, 5.51], [4.27, 9.13, 7.84], [2.9, 0.34, 1.39], [1.25, 3.27, 0.52], [0.11, 2.53, 8.84], [5.57, 9.81, 2.41], [0.34, 6.83, 0.39], [6.43, 1.12, 0.69], [10.01, 1.66, 5.68], [9.76, 1.43, 0.11], [3.59, 6.7, 9.13], [5.03, 9.81, 10.53], [1.46, 8.5, 6.41], [4.01, 3.38, 1.97], [0.52, 0.1, 3.02], [8.43, 0.05, 3.27], [2.07, 8.52, 2.77], [3.43, 4.15, 6.92], [2.74, 5.38, 3.71], [4.22, 9.74, 4.8]]}}, "density": {"method": "The volume that VASP's r²SCAN+rVV10 gave after the learned potential's quench.", "known_error": "It was 4% from the measured density (root mean square) in 45 oxide glasses and dense films.", "g_per_cm3": 5.04}, "thermal_conductivity": {"method": "Calculated by the harmonic theory of Allen and Feldman, in r²SCAN+rVV10 without spin, by our plane-wave PAW DFT code. That relaxed the cell's atoms again at its volume, to 0.003 eV/Å, and found its force constants by perturbation theory, at 500 eV and Γ. They were interpolated to 4×4×4 wavevectors, with the long-ranged forces of the Born charges. A mode's diffusivity sums its couplings to the others by the heat flux, and we gave that sum's delta function a Gaussian's standard deviation of 1.1 meV, which is four spacings of the lower half of the modes. The modes have Bose–Einstein statistics, and the structure is frozen at every temperature. Anharmonicity, the long free paths of sound waves, any electrons' heat and a film's interfaces are left out.", "known_error": "It usually reads low, and it failed its check on films. For about 55 bulk oxide glasses at room temperature, it gave a median 0.8 of the measured value, and 0.65 to 1.1 for eight in ten. About a quarter of those were measured as diffusivities, which we multiplied by our own heat capacities. For 19 oxide and nitride films the median was 0.8 too, but that range was 0.5 to 1.6, and it predicted the changes between one laboratory's films no better than assuming none. In–Zn and In–Ga–Zn oxides read 0.45 to 0.75, and no oxide of Hf or Zr could be checked. Other temperatures are nearly unchecked, and the cold values can be much lower still, as Si₃N₄'s was at 100 K.", "cautions": ["Some of these results are doubtful; see the notes after them."], "at_300_k_w_per_m_k": 0.768, "along_x_y_and_z_at_300_k_w_per_m_k": [0.686, 0.789, 0.827], "by_temperature_w_per_m_k": {"100 K": 0.352, "150 K": 0.508, "200 K": 0.623, "250 K": 0.707, "300 K": 0.768, "400 K": 0.845, "500 K": 0.889, "600 K": 0.915}, "notes_on_the_results": {"cautions": ["In this cell, some interpolated modes away from Γ are imaginary, and are left out."]}}, "dielectric_response": {"method": "Perturbation theory in r²SCAN+rVV10 by our DFT code, on a shifted 2×2×2 mesh, with the ions' part from the harmonic modes at Γ. One soft mode can dominate that part in a cell.", "known_error": "These weren't themselves checked against measurements. In 356 oxide cells both constants were a median 2% above those of a method in VASP, whose static constant erred by about 25% against measured oxides. That one was 1.6 to 1.8 times too high for five of nine films with much La or Zr, and only 0.4 to 0.6 of the four highest measured constants, those of Nb₂O₅, SrTa₂O₆, LaLuO₃ and a bismuth borate.", "electronic_dielectric_constant": 5.06, "static_dielectric_constant": 28.9, "mean_born_charges_e": {"Nb": 5.97, "O": -2.59, "Pb": 3.36, "Ti": 5.08}}, "run_times": ["r²SCAN+rVV10 relaxation, perturbation theory with a field and Allen–Feldman sums in our DFT code (101 atoms): 728 s on 16 vCPUs (AMD EPYC)."]}